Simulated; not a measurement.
{"material": "amorphous SiO₂/largely crystalline HfO₂ with an oxide layer of Sr, at 10.9×10¹⁴ cations/cm²", "family": "thinner and thicker dipole layers between amorphous silica and largely crystalline hafnia", "design": {"dopant": "Sr", "codopant": null, "share": 50, "cations": 12}, "added_cations_1e14_per_cm2": {"Sr": 10.88}, "method": "Learned potentials made this structure. NEP89 quenched the two films, and PET-MAD relaxed them, and then, with every mass set to 25 u, melted the middle of the stack at 5000 K, held it at 3200 K for 4.5 ps, cooled it to 1400 K in 9 ps and then to 100 K, and relaxed it. r²SCAN at 500 eV (PAW, Γ point, dipole correction) then relaxed it for up to 12 steps, towards 0.12 eV/Å. Atoms tagged 0 stayed where the potentials put them, and those tagged 2 moved as one body. The undoped stacks' and crystalline oxides' values were calculated beforehand in the DFT code, with the same PAW files. A threshold shift is the vacuum step of a blank, which is the same stack with a layer of HfO₂, less this stack's. The blank's layer has as many cations as this one. What HSE06 adds to the blank is taken from a blank with eight. No cell was tested for whether bonds still join the silica to the hafnia.", "check_against_measurements": "At this dose the method failed its check. With La, Al and Y, mean shifts from the blank were 0.37 V off, where predicting no shift gives 0.29, though the three came out in the measured order. From the stack with no layer, which wasn't the check's zero, they were 0.20 V off. The measured values were interpolated or scaled from other doses, and the other elements and quantities are unchecked at this one. Measured with Sr alone, in other stacks: the most negative of five caps of unknown dose (Kirsch et al., Applied Physics Letters, 2008), whose shifts were 0.25 to 0.6 V in size (Sivasubramani et al., VLSI Symposium 2007).", "limits": "There is no silicon channel, gate metal or fixed charge, and the layer was put at the interface by hand. The potentials have no explicit long-range electrostatics. PET-MAD's energies favour large dipoles more than r²SCAN's do, so it probably exaggerates differences between layers. The slab's free faces can set its gap. The melt's height is fixed by an assumed volume for each oxide, which the added thickness mostly repeats.", "note": "This is one small glass. Its step scatters from glass to glass by 0.6 to 1.2 V, depending on the layer, so only the mean of many is a prediction. A state's shares are as the DFT code divides it among the atoms, and another division would give other shares.", "zero_of_the_shifts": "The blank only adds HfO₂ to HfO₂, which should shift nothing, yet its vacuum step lies 0.41 ± 0.05 V from that of the stack with no layer, for an unknown cause. So the zero of these shifts is unsure by about that much, and those from the blank were mostly more negative than the measured ones.", "threshold_shift_of_all_cells_V": {"mean": -1.608, "standard_error": 0.092, "cells": 128, "mean_from_the_stack_with_no_layer": -1.198}, "r2SCAN": {"vacuum_step_hafnia_less_silica_eV": 0.258, "slab_gap_eV": 3.938, "highest_filled_state_shares": {"O": 0.94, "Si": 0.0, "Hf": 0.03, "Sr": 0.02}, "lowest_empty_state_shares": {"O": 0.68, "Si": 0.23, "Hf": 0.01, "Sr": 0.08}, "threshold_shift_V": -1.866, "largest_force_left_eV_per_angstrom": 0.12, "dopants": {"Sr": {"effective_coordination_number": 5.66, "oxygen_bond_angstrom": 2.568, "share_of_its_oxygens_on_Si": 0.48, "share_of_its_oxygens_on_Hf": 0.58}}, "Si_O_Si_bridges": 41, "oxygens_on_one_Si": 14, "O_O_bonds": 0}, "structure_from_the_learned_potentials": {"cell_angstrom": [10.5, 10.5, 31.0], "elements": "O Si O O O O Si O O O Si O O O Si O O Si O Si O Si O O O Si O Si Si O Si Si O O O O Si O O O O O Si O O O O O Si Si Si Si O O O O O O O O Si O O Si Si Si O O Si O Si O Hf O O O Hf Hf Hf O O O Hf Hf O O O Hf Hf O O Hf O O O O Hf O O Hf Hf Hf O O O O O O Hf O Hf O O O O O Hf O Hf Hf O Hf O Hf O O O O O O Hf O Hf O O O O O Hf Hf O O O O Sr O Sr O O O O Sr Sr O Sr Sr O Sr Sr Sr O Sr O Sr O Sr O O", "tags": "101011110110010110111010100010111101110000100001001010100100000101101100222222211122122112121111122112221122211121212121212121212211221212111211111111111111111111111111", "positions_angstrom": [[7.183, 6.034, 15.194], [9.276, 6.598, 9.104], [1.194, 10.071, 10.419], [2.996, 5.014, 5.387], [8.323, 3.276, 10.755], [10.42, 4.925, 11.158], [1.433, 3.246, 13.245], [0.697, 0.333, 15.433], [1.563, 6.036, 7.118], [8.425, 6.096, 10.436], [10.302, 10.165, 11.348], [9.256, 2.443, 7.671], [2.486, 1.594, 9.111], [0.299, 0.19, 12.83], [8.118, 1.306, 7.56], [9.698, 8.702, 11.571], [8.226, 5.049, 12.858], [5.619, 5.34, 8.658], [2.535, 4.769, 10.535], [2.575, 0.29, 10.062], [5.851, 7.894, 12.872], [3.418, 9.474, 7.641], [1.716, 4.791, 13.489], [8.483, 7.932, 8.585], [4.391, 3.163, 11.609], [4.455, 5.193, 6.089], [5.246, 6.572, 5.727], [1.819, 4.564, 6.454], [3.959, 1.841, 12.45], [4.248, 5.209, 7.747], [4.06, 4.699, 11.209], [1.093, 3.959, 10.494], [10.194, 2.458, 16.913], [9.425, 0.816, 10.573], [0.328, 7.123, 9.05], [3.398, 0.74, 11.368], [10.363, 9.975, 14.257], [4.246, 5.669, 12.476], [0.644, 3.569, 8.958], [4.739, 2.2, 7.804], [10.146, 8.079, 6.676], [4.772, 8.794, 7.065], [8.762, 4.742, 11.331], [6.522, 4.073, 8.138], [7.016, 1.912, 6.526], [3.622, 9.763, 9.243], [6.17, 6.789, 8.185], [7.026, 1.046, 11.628], [5.922, 2.996, 7.047], [5.887, 7.631, 6.812], [7.993, 1.615, 10.512], [8.675, 8.676, 7.16], [1.159, 2.813, 11.65], [8.685, 10.321, 7.208], [3.437, 8.148, 11.898], [0.257, 4.085, 6.351], [2.465, 3.141, 6.975], [0.38, 8.43, 14.311], [2.119, 8.528, 7.494], [7.323, 1.287, 8.975], [10.026, 3.853, 7.804], [3.101, 0.407, 6.908], [5.366, 3.873, 5.787], [4.335, 7.31, 12.95], [0.922, 7.451, 7.557], [7.402, 4.652, 14.344], [6.078, 3.799, 14.113], [9.201, 5.213, 8.205], [0.768, 1.968, 15.779], [5.205, 5.219, 10.185], [3.167, 1.871, 7.656], [7.318, 8.254, 6.322], [9.809, 2.356, 24.084], [8.454, 9.36, 25.544], [3.204, 5.856, 25.554], [8.454, 5.855, 25.546], [9.822, 5.855, 24.077], [7.153, 4.103, 25.183], [9.822, 9.357, 24.075], [9.864, 5.841, 21.949], [2.084, 5.44, 17.6], [9.421, 0.598, 20.014], [1.907, 7.606, 25.184], [7.159, 7.606, 25.175], [9.767, 4.32, 19.265], [8.396, 0.62, 23.594], [6.004, 2.358, 25.612], [9.08, 4.173, 17.056], [8.592, 7.453, 21.405], [3.146, 4.098, 23.603], [1.855, 5.66, 20.061], [1.9, 0.608, 25.191], [6.795, 0.302, 18.879], [4.538, 9.434, 21.929], [5.635, 0.797, 16.368], [8.422, 3.7, 15.194], [5.227, 7.691, 21.0], [0.752, 2.356, 25.613], [5.675, 4.104, 23.799], [5.594, 4.176, 21.343], [6.408, 6.384, 17.271], [4.57, 5.856, 24.081], [0.426, 4.104, 23.801], [6.014, 5.861, 25.604], [0.385, 2.648, 14.326], [9.727, 2.425, 21.964], [3.158, 7.608, 23.6], [5.674, 0.61, 23.799], [4.558, 2.357, 24.091], [7.16, 3.104, 20.638], [3.455, 0.709, 21.337], [4.668, 5.958, 21.911], [6.015, 9.355, 25.605], [1.17, 0.344, 18.354], [5.685, 7.608, 23.787], [9.477, 7.39, 19.647], [7.153, 0.609, 25.183], [7.254, 4.557, 17.715], [4.569, 9.358, 24.083], [0.231, 0.585, 21.354], [3.196, 2.359, 25.572], [2.439, 9.509, 18.833], [8.397, 4.097, 23.595], [8.886, 4.135, 21.161], [0.763, 5.86, 25.608], [7.008, 8.568, 21.028], [3.203, 9.359, 25.555], [4.746, 2.323, 21.904], [0.426, 0.61, 23.8], [3.145, 0.62, 23.605], [3.591, 5.864, 18.904], [1.136, 8.03, 18.227], [1.901, 4.103, 25.19], [8.446, 2.358, 25.563], [1.881, 9.795, 20.939], [0.437, 7.607, 23.791], [3.502, 7.763, 19.869], [8.409, 7.608, 23.59], [5.64, 9.839, 17.655], [0.404, 6.177, 18.766], [9.815, 9.191, 21.986], [0.762, 9.353, 25.607], [9.974, 5.867, 16.931], [7.334, 5.597, 21.323], [7.114, 1.453, 14.191], [2.25, 2.324, 16.288], [3.442, 0.397, 15.31], [1.832, 1.834, 21.028], [5.682, 6.776, 19.17], [3.64, 7.187, 14.401], [3.667, 9.272, 17.213], [9.442, 9.696, 18.174], [1.225, 7.212, 12.147], [4.515, 4.184, 19.647], [7.254, 0.574, 21.267], [8.102, 7.842, 13.65], [4.913, 0.93, 13.337], [1.524, 2.722, 18.754], [1.847, 7.305, 15.96], [3.878, 4.672, 14.861], [2.835, 2.367, 13.522], [1.684, 7.438, 21.657], [8.775, 10.079, 14.517], [5.96, 2.521, 18.354], [4.011, 0.408, 19.437], [5.416, 9.672, 11.289], [4.586, 5.799, 16.994], [6.811, 8.353, 17.03]]}, "structure_after_r2SCAN": {"cell_angstrom": [10.5, 10.5, 31.0], "elements": "O Si O O O O Si O O O Si O O O Si O O Si O Si O Si O O O Si O Si Si O Si Si O O O O Si O O O O O Si O O O O O Si Si Si Si O O O O O O O O Si O O Si Si Si O O Si O Si O Hf O O O Hf Hf Hf O O O Hf Hf O O O Hf Hf O O Hf O O O O Hf O O Hf Hf Hf O O O O O O Hf O Hf O O O O O Hf O Hf Hf O Hf O Hf O O O O O O Hf O Hf O O O O O Hf Hf O O O O Sr O Sr O O O O Sr Sr O Sr Sr O Sr Sr Sr O Sr O Sr O Sr O O", "tags": "101011110110010110111010100010111101110000100001001010100100000101101100222222211122122112121111122112221122211121212121212121212211221212111211111111111111111111111111", "positions_angstrom": [[7.637, 5.778, 15.058], [9.276, 6.598, 9.104], [1.214, 9.974, 10.274], [2.996, 5.014, 5.387], [8.422, 3.234, 10.625], [10.497, 4.969, 11.032], [1.522, 3.284, 13.184], [1.056, 0.017, 15.08], [1.563, 6.036, 7.118], [8.431, 6.061, 10.418], [10.278, 10.103, 11.131], [9.256, 2.443, 7.671], [2.486, 1.594, 9.111], [0.271, 0.1, 12.606], [8.118, 1.306, 7.56], [9.64, 8.656, 11.286], [8.414, 4.859, 12.773], [5.619, 5.34, 8.658], [2.63, 4.682, 10.505], [2.578, 0.278, 10.049], [5.94, 7.751, 12.803], [3.418, 9.474, 7.641], [1.621, 4.841, 13.489], [8.483, 7.932, 8.585], [4.573, 3.016, 11.38], [4.455, 5.193, 6.089], [5.246, 6.572, 5.727], [1.819, 4.564, 6.454], [4.058, 1.81, 12.376], [4.248, 5.209, 7.747], [4.163, 4.579, 11.183], [1.155, 3.944, 10.462], [10.566, 1.87, 16.723], [9.5, 0.808, 10.356], [0.328, 7.123, 9.05], [3.341, 0.686, 11.392], [10.506, 9.79, 14.004], [4.321, 5.476, 12.501], [0.644, 3.569, 8.958], [4.739, 2.2, 7.804], [10.146, 8.079, 6.676], [4.772, 8.794, 7.065], [8.858, 4.682, 11.234], [6.522, 4.073, 8.138], [7.016, 1.912, 6.526], [3.622, 9.763, 9.243], [6.17, 6.789, 8.185], [7.179, 0.959, 11.603], [5.922, 2.996, 7.047], [5.887, 7.631, 6.812], [8.063, 1.588, 10.458], [8.675, 8.676, 7.16], [1.145, 2.82, 11.621], [8.685, 10.321, 7.208], [3.544, 7.962, 11.822], [0.257, 4.085, 6.351], [2.465, 3.141, 6.975], [0.407, 8.215, 13.909], [2.119, 8.528, 7.494], [7.323, 1.287, 8.975], [10.026, 3.853, 7.804], [3.101, 0.407, 6.908], [5.366, 3.873, 5.787], [4.429, 7.142, 12.91], [0.922, 7.451, 7.557], [7.676, 4.378, 14.24], [6.292, 3.625, 14.029], [9.201, 5.213, 8.205], [1.15, 1.622, 15.524], [5.248, 5.252, 10.184], [3.167, 1.871, 7.656], [7.318, 8.254, 6.322], [10.492, 1.871, 23.689], [9.137, 8.874, 25.149], [3.887, 5.37, 25.159], [9.137, 5.37, 25.15], [10.505, 5.369, 23.682], [7.836, 3.618, 24.788], [10.505, 8.872, 23.68], [10.549, 5.37, 21.568], [2.733, 5.077, 17.149], [10.465, 0.27, 19.476], [2.59, 7.12, 24.789], [7.842, 7.121, 24.78], [10.416, 3.84, 18.902], [9.079, 0.134, 23.199], [6.687, 1.873, 25.217], [9.599, 3.706, 16.828], [9.227, 6.978, 21.011], [3.829, 3.613, 23.208], [2.46, 5.136, 19.654], [2.582, 0.122, 24.796], [7.75, 0.092, 18.372], [5.182, 8.938, 21.584], [6.031, 0.469, 16.177], [8.657, 3.332, 15.032], [5.874, 7.214, 20.716], [1.435, 1.871, 25.218], [6.358, 3.618, 23.404], [6.244, 3.687, 20.994], [7.06, 6.054, 17.099], [5.253, 5.371, 23.686], [1.109, 3.618, 23.406], [6.697, 5.376, 25.209], [0.608, 2.463, 14.23], [10.399, 1.932, 21.559], [3.841, 7.123, 23.204], [6.357, 0.125, 23.404], [5.24, 1.872, 23.695], [7.835, 2.663, 20.281], [4.228, 0.195, 20.944], [5.332, 5.448, 21.556], [6.698, 8.869, 25.21], [2.23, -0.112, 17.632], [6.368, 7.122, 23.392], [10.142, 6.871, 19.287], [7.836, 0.124, 24.788], [7.902, 4.258, 17.586], [5.252, 8.872, 23.688], [1.013, 0.102, 21.013], [3.878, 1.874, 25.177], [3.136, 8.899, 18.429], [9.08, 3.612, 23.2], [9.549, 3.68, 20.827], [1.446, 5.374, 25.213], [7.656, 8.128, 20.63], [3.886, 8.874, 25.16], [5.445, 1.824, 21.514], [1.109, 0.125, 23.405], [3.828, 0.134, 23.21], [4.225, 5.397, 18.556], [1.73, 7.581, 17.781], [2.584, 3.618, 24.795], [9.129, 1.873, 25.168], [2.595, 9.319, 20.49], [1.119, 7.121, 23.396], [4.112, 7.237, 19.583], [9.092, 7.123, 23.195], [6.326, 9.53, 17.48], [1.042, 5.716, 18.375], [10.482, 8.756, 21.566], [1.445, 8.868, 25.212], [10.523, 5.354, 16.576], [8.01, 5.166, 20.973], [7.259, 1.26, 14.113], [2.621, 2.058, 15.958], [3.761, -0.143, 15.394], [2.607, 1.331, 20.66], [6.29, 6.35, 18.925], [3.806, 7.091, 14.382], [4.508, 8.664, 17.008], [10.043, 9.648, 17.516], [1.257, 7.248, 11.733], [5.138, 3.714, 19.32], [8.133, 0.156, 20.788], [8.192, 7.688, 13.643], [4.966, 0.845, 13.253], [1.999, 2.198, 18.49], [1.705, 6.706, 15.357], [4.095, 4.428, 14.924], [3.026, 2.606, 13.335], [2.305, 6.94, 21.269], [8.986, 9.93, 14.506], [6.56, 2.214, 17.97], [4.96, -0.22, 19.117], [5.456, 9.595, 11.322], [5.329, 5.242, 16.784], [7.5, 8.031, 16.817]]}, "run_times": ["melt and quench of 2 cells with the learned potential PET-MAD, 64 runs (168 atoms): 3,206 to 5,577 s each on 4 vCPUs (AMD EPYC, Intel Xeon).", "r²SCAN relaxation, 128 runs (168 atoms): 98 to 1,326 s each on 16 vCPUs (AMD EPYC, Intel Xeon).", "HSE06 single point, 4 runs (168 atoms): 426 to 1,154 s each on 16 vCPUs (AMD EPYC, Intel Xeon)."]}